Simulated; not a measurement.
{"fragment": "Rh(CH3C(O)CHC(CH2)O)(CO)2", "formula": "RhC7H6O4", "face": "MnP-type RhSi(011)", "about": "Part of a network of reactions for the thermal atomic layer deposition of RhSi on itself. The slab was cut from the crystal at rev-vdW-DF2's lattice (a = 5.570, b = 3.107, c = 6.393 Å), and is 7.0 Å thick, with its lowest 50% of atoms held and Si outermost. In rev-vdW-DF2 it had the lowest surface energy of 38 endings of 9 low-index faces that aren't polar, each in its smallest cell, at chemical potentials midway between those of the film's equilibria with its two neighbouring solids. In rev-vdW-DF2's tests of this slab with Cl, CO and an adatom, a finer k-mesh than the energies' moved an energy of adsorption by up to 0.02 eV (1.2%), and more held layers by 0.05 eV (3.8%), where the percentages are of those energies' mean size. The film is taken to be this form of the crystal, though it may grow in another, or be amorphous.", "method": "Plane-wave PAW DFT. rev-vdW-DF2 made the structures and vibrations, from starts that learned potentials proposed, and r²SCAN+rVV10, optB88-vdW and RPBE are single points on those structures. optB88-vdW is close kin to rev-vdW-DF2, so their agreement shows little, and RPBE has no dispersion, so it binds large fragments too weakly. A star marks what is adsorbed. Each fragment is alone in its cell on a clean face, where a film that grows is crowded and rough. Energies are electronic, with no zero-point energy unless they say so. The slab is Rh48Si48, with its lowest 48 atoms held, in a cell of 1.58 nm² by 25 Å, with a dipole correction. Its k-mesh is 2×2 shifted for structures and 2×2 shifted for energies, which are extrapolated from a Gaussian smearing of 0.2 eV. Each energy had a search for lower electronic states. rev-vdW-DF2's also tested for a magnet, and the other methods have spin only where it found one. Free molecules and solids were relaxed in rev-vdW-DF2 too, in cells and meshes of their own, and each method has one cutoff for them and the slab. Atoms count as bonded within 1.22 times the sum of their covalent radii plus 0.1 Å, and hollows of different stacking aren't told apart. Wavenumbers are with the slab held still, so by the reduced mass the stretch of a bond to one of its atoms is too low, by up to about half where that atom is much the lighter.", "search": "The learned potential PET-MAD relaxed 112 starts, which were made by docking it at random sites. It then tried 96 changes to the lowest. Another learned potential relaxed 144 more starts. DFT relaxed 4 of the proposed structures.", "known_errors": ["Against 9 binding energies of H, O and small molecules on Ru, Rh and Ir, derived from measurements, the mean absolute error was 0.33 eV (29% of the mean size) in rev-vdW-DF2, 0.49 (43%) in r²SCAN+rVV10, 0.33 (29%) in optB88-vdW and 0.29 (25%) in RPBE. In rev-vdW-DF2, all of them were too strong. RPBE's error is mostly that of NH₃ and two alkanes, which it binds too weakly or not at all. In rev-vdW-DF2, 7 differences between them of over 0.2 eV (0.61 on average) were 25% off, and 100% had the right sign. So rev-vdW-DF2 missed our pass mark (0.2 eV and 25%, with differences under 50% off and 85% right in sign). Trends between faces are barely tested. No measured case had a halogen, a precursor or a large ligand, or was on Mo or a compound.", "In all 26 whole reactions that were checked against tabulated enthalpies (of metal halides, carbonyls and RuO₄), all four methods put the way from the gaseous precursor to the film too far uphill, by a mean 1.6 to 1.9 eV a molecule (47% to 57% of the mean size). Their spread doesn't show this error, and how it's shared among the steps is unknown.", "A random 75 early fragments were searched again, about three times as hard and from another seed. In rev-vdW-DF2 that found a state over 0.1 eV lower (3% of a mean formation energy) in 6 of them, by at most 0.8 eV. The larger ones among them had had about 50 to 65 starts on PET-MAD, where later ones have 112."], "first_starts_that_became_something_else_on_PET-MAD": {"Rh(CO)2* + CH3C(O)CHC(CH2)O*": 13, "Rh(CH3C(O)CHC(CH2)O)(CO)* + CO*": 3, "Rh(CH3C(O)CHC(CH2)(O)CO)(CO)*": 1}, "formation_energy_eV": {"reaction": "Rh(solid) + 7 CH4(g) + 4 H2O(g) → Rh(CH3C(O)CHC(CH2)O)(CO)2* + 15 H2(g)", "rev-vdW-DF2": 6.98, "r²SCAN+rVV10": 7.87, "optB88-vdW": 6.56, "RPBE": 9.53, "range": "2.97 eV, 38% of their mean size (1.31 eV without RPBE)", "signs": "agree"}, "in_rev-vdW-DF2": {"bonded": "Rh to 3 Rh and 2 Si; C to 1 Si; O to 1 Si; C to 1 Rh", "bonds_to_the_slab_Å": {"Rh1–Si(s)": [2.37, 2.73], "Rh1–Rh(s)": [2.79, 3.01, 3.02], "C2–Si(s)": [1.96], "O14–Si(s)": [1.7], "C15–Rh(s)": [2.1]}, "own_bonds_Å": {"C2–C5": 1.48, "Rh1–O6": 2.28, "C5–O6": 1.26, "C5–C7": 1.46, "C7–C9": 1.36, "C9–C10": 1.49, "C9–O14": 1.35, "Rh1–C15": 1.99, "C15–O16": 1.18, "Rh1–C17": 1.88, "C17–O18": 1.15}, "bader_charge_e": -1.65, "bader_charges_e": {"Rh1": 0.2, "C2": -0.59, "C5": 0.84, "O6": -1.08, "C7": -0.04, "C9": 0.57, "C10": 0.03, "O14": -1.35, "C15": 0.8, "O16": -1.12, "C17": 0.97, "O18": -1.1}, "work_function_eV": {"clean": 4.84, "with_it": 4.75}, "d_band_centre_of_the_bonded_atoms_when_clean_eV": -2.06, "largest_move_of_a_slab_atom_Å": 0.26, "poses_and_their_eV_above_it_on_the_structures_mesh": [["Rh to 3 Rh and 2 Si; C to 1 Si; O to 1 Si; C to 1 Rh", 0.0], ["Rh to 4 Rh and 2 Si; C to 1 Si; O to 1 Si; C to 1 Rh", 0.09], ["Rh to 2 Rh and 2 Si; C to 1 Rh; O to 1 Si (×2)", 0.16]], "structure_Å": "Rh1 0.00 0.00 1.26; C2 -2.95 1.98 2.21; H3 -3.83 2.53 2.58; H4 -2.03 2.52 2.44; C5 -2.93 0.57 2.63; O6 -1.97 -0.20 2.40; C7 -4.16 0.05 3.22; H8 -4.70 0.70 3.91; C9 -4.74 -1.13 2.88; C10 -6.02 -1.63 3.47; H11 -6.36 -1.00 4.30; H12 -5.87 -2.66 3.82; H13 -6.79 -1.67 2.69; O14 -4.24 -1.92 1.90; C15 0.23 1.97 1.40; O16 0.62 2.75 2.19; C17 0.94 -0.55 2.79; O18 1.55 -0.80 3.73; Si(s) -0.15 -0.10 -1.46; Rh(s) 1.93 1.06 -0.79; Rh(s) -0.69 2.07 -0.49; Rh(s) -0.36 -2.36 -0.59; Si(s) 1.68 -1.21 0.10; Si(s) -3.01 1.87 0.26; Si(s) -4.32 -1.58 0.24"}, "run_times": ["a search for a fragment's poses with the learned potential PET-MAD (114 atoms): 1,101 s on 16 vCPUs (AMD EPYC).", "relaxations with a learned potential, and not DFT (114 atoms): 36 s on one shared H100.", "rev-vdW-DF2 relaxation of a slab, 5 runs (96 to 114 atoms): 34 to 655 s each on 16 vCPUs (AMD EPYC, Intel Xeon).", "rev-vdW-DF2 single point on a slab, with a search for lower electronic states, 4 runs (96 to 114 atoms): 30 to 747 s each on 16 vCPUs (AMD EPYC, Intel Xeon).", "r²SCAN+rVV10 single point on a slab, with a search for lower electronic states, 2 runs (96 to 114 atoms): 138 to 186 s each on 16 vCPUs (AMD EPYC).", "optB88-vdW single point on a slab, with a search for lower electronic states, 2 runs (96 to 114 atoms): 26 to 109 s each on 16 vCPUs (AMD EPYC).", "RPBE single point on a slab, with a search for lower electronic states, 2 runs (96 to 114 atoms): 19 to 74 s each on 16 vCPUs (AMD EPYC, Intel Xeon).", "rev-vdW-DF2 force constants of an adsorbate by finite differences in the DFT code, 3 runs (114 atoms): 699 to 1,516 s each on 16 vCPUs (AMD EPYC, Intel Xeon)."]}